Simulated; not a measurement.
{"formula": "Ca4BiSbO", "space_group": "I4mm", "property": "refractive index and optical absorption", "method": {"name": "r²SCAN with spin–orbit coupling, by independent particles, with the shift that would give HSE06's gap without the coupling, and without excitons, local fields or phonons", "program": "dft", "known_error": "In our tests it missed 15 measured gaps of compounds of Tl, Pb or Bi by 0.4 eV on average, mostly too low, and eight refractive indices were 4% too high."}, "notes": ["Each transition is smeared by 0.1 eV, which limits how well an onset is placed.", "The remaining notes are on the crystal's structure and ground state.", "Without spin–orbit coupling, the gap in r²SCAN+rVV10 of a compound of Pb, Bi or Po can be far wider than the real one, as it is in PbTe and Bi₂Te₃.", "With spin–orbit coupling a gap in r²SCAN+rVV10 is usually too narrow, so it needn't be nearer the real one than the gap without."], "caution": "Some of these results are doubtful; see the notes after them.", "structure": {"cell": {"a": 4.687, "c": 16.396}, "sites": [["Ca", "2a", 0, 0, 0], ["Ca", "2a", 0, 0, 0.3306], ["Ca", "4b", 0, 0.5, 0.1594], ["Bi", "2a", 0, 0, 0.8015], ["Sb", "2a", 0, 0, 0.5223], ["O", "2a", 0, 0, 0.1531]], "relaxed_in": "r²SCAN+rVV10", "starting_structure": "a calculated one from the Alexandria database"}, "values": {"refractive_index_at_long_wavelengths": 2.85, "electronic_permittivity": 8.14, "refractive_index_at_589_nm": 3.36, "refractive_index_at_589_nm_by_polarisation": {"across c": 3.38, "along c": 3.35}, "birefringence_at_long_wavelengths": 0.106, "birefringence_at_589_nm": 0.032, "abbe_number": null, "onset_of_direct_absorption_at_1_per_μm_eV": 1.41, "onset_above_band_gap_eV": 0.3, "onset_of_direct_absorption_at_10_per_μm_eV": 2.15, "direct_absorption_at_589_nm_per_μm": 9.3, "efficiency_of_an_ideal_solar_cell_0.5_μm_thick_by_direct_absorption_percent": 23.0}, "ground_state": {"method": "r²SCAN+rVV10", "program": "dft", "energy_above_hull_meV_per_atom": 0, "magnetic_order": "none"}, "notes_on_the_results": {"notes": ["Every transition is moved up by 0.29 eV, which without the coupling would make the least direct gap 1.80 eV, as in HSE06. The coupling narrows r²SCAN's least direct gap by 0.39 eV, to 1.12 eV, which the shift makes 1.41 eV. It narrows r²SCAN's band gap by 0.38 eV, and the same change turns the 1.50 eV in HSE06 into 1.12 eV.", "Some polarisation reaches 1 per μm at 1.41 eV, and at 1.92 eV all of them do, a spread of 0.51 eV. By axis, it is first reached at 1.41 eV across c and 1.92 eV along c.", "Up to 8 eV, the mean ε₂, smoothed, has a peak of 10 at 3.3 eV.", "Light of 589 nm lies above the direct gap, so the index there is the real part of a complex one, which we haven't tested and which can change fast with the wavelength. The mean index rises by 0.1215 from 656 to 486 nm, for an Abbe number of 19.4, which doesn't count, since the crystal absorbs at or near those wavelengths.", "Sunlight (AM1.5G) offers 43.9 mA/cm² above the band gap of 1.12 eV, of which a film 500 nm thick on a mirror, with no reflection at its front, absorbs 30.7 by direct transitions. With only the radiative loss of a perfect absorber with that gap, a film's efficiency would be 23.0%.", "Without the coupling, by the same functional and shift, absorption would reach 1 per μm at 1.80 eV, which is 0.30 eV above its band gap of 1.50 eV; the spread between polarisations would be 0.47 eV; at 589 nm the absorption would be 5.2 per μm and the index 3.38; a film's efficiency would be 21.4%."]}, "run_times": {"this_property": ["r²SCAN single point, 2 runs (7 atoms): 8 s (75 k-points) and 10 s (243 k-points) on 4 vCPUs (AMD EPYC).", "r²SCAN single point with band energies, 4 runs (7 atoms, 75 k-points): from 8 s (bands at 6 k-points) to 18 s (bands at 55 k-points) on 4 vCPUs (AMD EPYC), summing to 44 s.", "HSE06 single point with band energies (7 atoms, 147 k-points, bands at 3 k-points): 30 s on 16 vCPUs (AMD EPYC).", "r²SCAN+SOC single point with band energies (7 atoms, 75 k-points, with a search for the band edges over many further k-points): 9 s on 16 vCPUs (AMD EPYC).", "r²SCAN+SOC single point with independent-particle optics (7 atoms, 243 k-points, 15,552-point k-mesh for the optics, 108 empty bands): 19 min on 32 vCPUs (AMD EPYC).", "r²SCAN single point with independent-particle optics (7 atoms, 243 k-points, 15,552-point k-mesh for the optics, 54 empty bands): 3.9 min on 16 vCPUs (AMD EPYC).", "r²SCAN single point with independent-particle optics (7 atoms, 100 k-points, 54 empty bands): 2.8 min on 4 vCPUs (AMD EPYC).", "Together these used 11 vCPU-hours."]}}